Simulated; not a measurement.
{"formula": "SrCa3(CO3)4", "space_group": "R32", "property": "dielectric response", "method": {"name": "r²SCAN perturbation theory, at 0 K", "program": "dft", "known_error": "In our tests against measurements, in r²SCAN, electronic permittivities of main-group and closed-shell compounds were typically 4% too high (65 crystals)."}, "notes": ["The indices and the reflectance, at normal incidence, hold well below the gap and above the vibrations, and the polarisability is by Clausius and Mossotti's relation. A single permittivity is a mean over directions, and the single index and the reflectance follow from the mean electronic permittivity. The principal indices are listed lowest first, and the birefringence is their spread.", "Tensors have x along a and y in the plane of a and b, and a Born tensor is that of the atom at its site's listed position, with a row for each direction of the field. An element's sites are numbered in the structure's order.", "The listed frequencies are harmonic, at Γ and transverse, with each degenerate set given once, and a negative one is imaginary. Stability away from Γ wasn't calculated.", "The remaining notes are on the crystal's structure and ground state.", "The gap in r²SCAN is typically 20 to 30% too narrow, by our tests."], "caution": "Some of these results are doubtful; see the notes after them.", "values": {"static_permittivity": null, "electronic_permittivity": 2.58, "ionic_permittivity": null, "refractive_index": 1.61, "principal_refractive_indices": [1.494, 1.659, 1.659], "birefringence": 0.165, "reflectance_below_the_gap": 0.054, "electronic_polarisability_Å3_per_formula_unit": 21.4, "static_permittivity_tensor": null, "electronic_permittivity_tensor": [[2.75, 0, 0], [0, 2.75, 0], [0, 0, 2.23]], "born_charges_e": [{"site": "Sr", "mean": 2.45, "tensor": [[2.47, 0, 0], [0, 2.47, 0], [0, 0, 2.41]]}, {"site": "Ca", "mean": 2.48, "tensor": [[2.52, 0, 0], [0, 2.51, 0], [0, 0.02, 2.42]]}, {"site": "C1", "mean": 2.29, "tensor": [[3.29, 0, 0], [0, 3.29, 0], [0, 0, 0.3]]}, {"site": "C2", "mean": 2.25, "tensor": [[3.2, 0, 0], [0, 3.24, 0.16], [0, 0.14, 0.32]]}, {"site": "O1", "mean": -1.6, "tensor": [[-2.66, 0, 0], [0, -1.23, -0.15], [0, -0.16, -0.92]]}, {"site": "O2", "mean": -1.59, "tensor": [[-2.69, 0, 0], [0, -1.17, -0.21], [0, -0.18, -0.91]]}, {"site": "O3", "mean": -1.56, "tensor": [[-1.55, -0.61, -0.23], [-0.6, -2.23, -0.04], [-0.24, 0, -0.9]]}], "infrared_active_frequencies_cm-1": [-46, -21, 89, 92, 106, 116, 134, 166, 170, 174, 186, 220, 228, 266, 292, 301, 308, 309, 326, 692, 705, 707, 716, 857, 862, 865, 1102, 1423, 1452, 1459, 1472], "permittivity_that_each_adds": null, "other_optical_frequencies_cm-1": [106, 231, 337, 702, 1102, 1109, 1456], "highest_polar_longitudinal_frequency_cm-1": 1576}, "structure": {"cell": {"a": 10.159, "c": 8.736}, "sites": [["Sr", "3a", 0, 0, 0], ["Ca", "9d", 0.5324, 0, 0], ["C", "3b", 0, 0, 0.5], ["C", "9e", 0.466, 0, 0.5], ["O", "9e", 0.5929, 0, 0.5], ["O", "9e", 0.8735, 0, 0.5], ["O", "18f", 0.0072, 0.2064, 0.8262]], "relaxed_in": "r²SCAN", "starting_structure": "a calculated one from the Alexandria database"}, "ground_state": {"method": "r²SCAN", "program": "dft", "energy_above_hull_meV_per_atom": 19, "magnetic_order": "none"}, "notes_on_the_results": {"notes": ["The static permittivity is too unsure to count as a result. A vibration at Γ is imaginary, at 46i cm⁻¹, so in r²SCAN the crystal would distort, unless zero-point motion or heat holds it. The ions' response holds only at a minimum. Moving the atoms along the vibration at 46i cm⁻¹ would lower the space group to R3. From the electrons and the real vibrations alone, the static permittivity would be 7.35 in the plane of a and b and 6.00 along c, with a mean of 6.90. That leaves out a polar vibration that came out imaginary or at zero, so a real crystal's value may be far higher for a field along that vibration's dipole.", "The lowest optical vibration's kinetic energy is 61% O, 23% Sr and 15% Ca, and the highest one's 73% C and 27% O.", "By site, the lowest vibration's kinetic energy is 26% O3, 25% O1, 23% Sr and 15% Ca."]}, "run_times": {"this_property": ["r²SCAN DFPT Γ-point phonons, permittivity and Born charges with their ground state (20 atoms, 54 k-points, further k-points of its own for the field's response): 41 s on 16 vCPUs (AMD EPYC)."]}}